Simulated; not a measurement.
{"material": "amorphous Hf₇₈La₂₂ oxynitride with 44% N", "family": "amorphous high-κ oxides", "design": {"base": "Hf", "second": "La", "second_percent": 22, "third": null, "third_percent": 0, "fourth": null, "fourth_percent": 0, "nitrogen": 44}, "nominal_atomic_percent": {"Hf": 30.6, "La": 8.63, "N": 26.74, "O": 34.03}, "method": "One cell of this glass, which learned potentials quenched from the melt and DFT then relaxed. One cell's values scatter about the glass's. Springs kept the hot anions from pairing. So fast a quench leaves more disorder than a real glass has, and the composition may really crystallise or unmix. VASP then calculated the cells in r²SCAN+rVV10 at one k-point, without spin. A cell counts as relaxed if no force is over 0.15 eV/Å. A learned potential proposes how the ions follow a strain or a field, and directions in which it slides are pinned. That can leave one cell's modulus a fifth too high. The moduli are Voigt's averages, an upper bound. Neighbours are counted within 1.32 times the cation's usual distance to its three nearest anions, and their means are over the cations. The mean bond length averages each kind of bond's median. The formation energy is from the elements' crystals and molecules, whose runs had their own cutoff and k-meshes, with no correction. The electrons' responses are plain r²SCAN's. The spectrum is of independent electrons on a finer mesh, with the empty bands raised by HSE06's shift. Tauc's line is fitted where α is 30,000 to 200,000 per cm, and no gap is given where it ends well below the cells' lowest transitions. The index is at 633 nm, from ε∞ in a finite field, with that spectrum's dispersion.", "check_against_measurements": {"summary": "Against measurements on dense films and bulk glasses of oxides and oxynitrides, this method's mean error, and its root-mean-square error in a change, were: density 1% low and 5% (45 cases); Young's modulus 18% low and 21% (29 cases); index 1% high and 3% (34 cases); dielectric constant κ 3% low and 37% (76 cases); Tauc gap 13% low and 23% (31 cases, and 1 with no value). Over amorphous materials of all sorts, they were 1% high and 2% for 50 bond lengths, and 1% high and 13% for 53 coordination numbers. No formation energy or thermal conductivity was compared.", "properties": {"density": {"bar": "met", "least_change_taken_as_resolved": "12%"}, "Young's modulus": {"bar": "missed, with an error in a change of 21% (23% among films), against a bar of 11% and 64% for predicting no change", "least_change_taken_as_resolved": "26%"}, "refractive index": {"bar": "missed, with an error in a change of 4.1% among films, against a bar of 3.5% and 19% for predicting no change", "least_change_taken_as_resolved": "7%"}, "dielectric constant κ": {"bar": "missed, with an error in a change of 37% (45% among films), against a bar of 15% and 90% for predicting no change", "least_change_taken_as_resolved": "57%"}, "Tauc gap": {"bar": "missed, with an error in a change of 23%, against a bar of 9% and 39% for predicting no change", "least_change_taken_as_resolved": "26%"}, "mean bond length": {"bar": "missed, with an error in a change of 2.7% among films, against a bar of 2% and 22% for predicting no change", "least_change_taken_as_resolved": "4%"}, "mean coordination number": {"bar": "missed, with an error in a change of 13% (15% among films), against a bar of 10% and 69% for predicting no change", "least_change_taken_as_resolved": "17%"}}}, "atoms_in_the_cell": {"Hf": 31, "La": 9, "N": 27, "O": 35}, "density_g_per_cm3": 9.095, "youngs_modulus_gpa": 142.932, "mean_coordination": 6.025, "mean_bond_length_angstrom": 2.235, "formation_energy_ev_per_atom": -2.824, "static_dielectric_constant": 24.322, "refractive_index": 2.41, "tauc_gap_ev": 3.381, "bulk_modulus_gpa": 131.129, "shear_modulus_gpa": 54.209, "electronic_dielectric_constant": 5.474, "hse06_gap_between_levels_at_gamma_ev": 3.614, "failures": [], "structure_from_the_learned_potential": {"cubic_cell_side_angstrom": 11.207, "positions_angstrom": {"Hf": [[10.269, 8.501, 2.265], [0.646, 3.747, 11.193], [2.219, 0.653, 6.676], [10.452, 7.724, 9.866], [4.377, 10.03, 8.789], [4.762, 9.471, 0.575], [6.772, 8.426, 3.578], [2.774, 0.948, 10.778], [0.826, 5.069, 8.025], [3.841, 7.572, 5.918], [3.695, 2.729, 8.362], [10.75, 2.052, 8.782], [10.2, 10.266, 8.059], [3.387, 4.068, 1.414], [1.391, 8.553, 7.742], [10.661, 7.104, 5.319], [4.658, 6.666, 2.374], [7.446, 0.234, 2.627], [1.576, 6.711, 1.909], [10.219, 4.547, 3.048], [5.481, 5.094, 7.152], [6.132, 2.95, 3.771], [1.338, 9.511, 0.306], [5.511, 10.748, 5.279], [7.522, 5.52, 4.817], [1.362, 9.737, 4.69], [5.878, 1.3, 0.061], [5.739, 4.165, 10.366], [8.947, 10.469, 11.035], [8.226, 3.022, 0.858], [9.024, 10.009, 4.836]], "La": [[7.093, 7.171, 10.946], [7.18, 1.152, 8.096], [3.469, 6.696, 9.918], [2.251, 4.27, 4.918], [8.453, 4.491, 8.841], [3.321, 0.758, 3.063], [11.093, 1.186, 2.149], [9.826, 2.201, 5.486], [7.66, 7.911, 7.279]], "N": [[6.451, 1.246, 4.681], [3.419, 8.454, 7.776], [9.586, 0.524, 9.462], [8.405, 9.44, 2.818], [0.945, 6.842, 8.872], [7.283, 2.518, 10.315], [10.697, 9.034, 4.291], [6.673, 2.159, 1.908], [8.646, 7.2, 4.991], [0.34, 9.457, 9.5], [4.189, 2.656, 10.692], [10.811, 4.056, 9.361], [10.963, 6.493, 3.011], [2.98, 5.569, 2.954], [5.684, 5.793, 9.127], [5.365, 8.667, 10.067], [0.184, 5.257, 6.08], [3.058, 0.727, 8.543], [7.104, 9.424, 5.342], [3.37, 10.699, 5.219], [5.601, 3.213, 8.084], [1.9, 5.25, 0.426], [8.374, 3.95, 3.796], [10.246, 3.625, 1.237], [4.888, 5.331, 0.724], [0.826, 10.291, 6.68], [3.047, 10.022, 10.507]], "O": [[3.055, 2.538, 6.373], [1.75, 0.095, 1.187], [0.984, 1.888, 10.259], [4.534, 7.984, 4.034], [5.945, 8.136, 1.59], [7.564, 5.314, 6.877], [9.163, 0.606, 3.828], [0.18, 3.224, 3.896], [8.728, 9.295, 9.171], [2.603, 4.376, 8.677], [1.913, 2.614, 1.346], [9.073, 2.621, 7.605], [7.596, 4.839, 0.082], [9.129, 11.185, 6.554], [5.676, 0.256, 9.635], [1.133, 0.462, 4.028], [5.747, 7.053, 6.325], [8.94, 0.995, 1.117], [6.505, 6.344, 3.273], [6.956, 10.697, 0.62], [5.662, 10.654, 7.266], [0.474, 1.843, 7.052], [10.636, 10.212, 1.017], [5.721, 10.328, 3.132], [9.116, 8.316, 0.338], [5.776, 4.39, 5.149], [1.3, 8.834, 2.433], [0.358, 7.636, 0.414], [1.699, 7.845, 5.639], [8.845, 6.675, 9.219], [3.349, 7.857, 1.082], [3.545, 5.654, 6.398], [4.328, 0.317, 1.0], [4.14, 2.972, 3.149], [10.267, 8.243, 7.121]]}}, "structure_relaxed_by_dft": {"cubic_cell_side_angstrom": 11.213, "positions_angstrom": {"Hf": [[10.286, 8.529, 2.263], [0.652, 3.749, 11.185], [2.219, 0.631, 6.682], [10.478, 7.721, 9.921], [4.388, 10.04, 8.796], [4.81, 9.513, 0.609], [6.847, 8.366, 3.598], [2.748, 0.976, 10.803], [0.853, 5.081, 8.039], [3.829, 7.578, 5.908], [3.716, 2.717, 8.374], [10.737, 2.056, 8.782], [10.192, 10.261, 8.07], [3.384, 4.075, 1.413], [1.384, 8.55, 7.734], [10.639, 7.103, 5.292], [4.665, 6.692, 2.372], [7.436, 0.226, 2.624], [1.58, 6.722, 1.942], [10.244, 4.553, 3.033], [5.478, 5.107, 7.154], [6.103, 2.935, 3.759], [1.386, 9.51, 0.337], [5.499, 10.701, 5.251], [7.537, 5.474, 4.804], [1.347, 9.736, 4.664], [5.87, 1.318, 0.04], [5.748, 4.203, 10.376], [8.947, 10.477, 11.05], [8.234, 3.028, 0.869], [9.037, 10.034, 4.859]], "La": [[7.113, 7.196, 10.93], [7.185, 1.146, 8.084], [3.49, 6.748, 9.941], [2.271, 4.25, 4.925], [8.474, 4.512, 8.827], [3.31, 0.763, 3.067], [11.096, 1.187, 2.14], [9.872, 2.194, 5.474], [7.658, 7.908, 7.302]], "N": [[6.401, 1.213, 4.638], [3.409, 8.454, 7.793], [9.589, 0.514, 9.469], [8.419, 9.469, 2.816], [0.938, 6.859, 8.882], [7.302, 2.517, 10.315], [10.685, 9.028, 4.295], [6.665, 2.165, 1.898], [8.606, 7.2, 4.907], [0.335, 9.448, 9.518], [4.191, 2.664, 10.676], [10.829, 4.068, 9.363], [10.984, 6.504, 3.028], [2.999, 5.568, 2.958], [5.707, 5.823, 9.128], [5.357, 8.672, 10.099], [0.178, 5.288, 6.101], [3.064, 0.708, 8.548], [7.123, 9.422, 5.345], [3.351, 10.658, 5.206], [5.615, 3.232, 8.081], [1.883, 5.263, 0.459], [8.417, 3.917, 3.773], [10.268, 3.618, 1.23], [4.87, 5.35, 0.704], [0.797, 10.293, 6.691], [3.072, 10.053, 10.538]], "O": [[3.052, 2.519, 6.376], [1.755, 0.084, 1.219], [0.963, 1.867, 10.25], [4.571, 7.996, 4.047], [5.973, 8.13, 1.599], [7.557, 5.361, 6.876], [9.162, 0.622, 3.835], [0.203, 3.226, 3.88], [8.715, 9.296, 9.191], [2.638, 4.391, 8.68], [1.953, 2.583, 1.273], [9.091, 2.631, 7.593], [7.586, 4.851, 0.083], [9.113, 11.209, 6.576], [5.689, 0.239, 9.633], [1.107, 0.476, 4.054], [5.713, 7.085, 6.36], [8.931, 1.0, 1.117], [6.484, 6.289, 3.28], [6.933, 10.707, 0.621], [5.648, 10.631, 7.248], [0.477, 1.815, 7.075], [10.653, 10.225, 1.019], [5.732, 10.3, 3.109], [9.127, 8.328, 0.355], [5.801, 4.364, 5.171], [1.309, 8.855, 2.483], [0.371, 7.65, 0.455], [1.691, 7.86, 5.645], [8.873, 6.683, 9.24], [3.34, 7.895, 1.105], [3.538, 5.655, 6.388], [4.328, 0.348, 1.011], [4.102, 2.97, 3.164], [10.2, 8.273, 7.069]]}}, "run_times": ["melt and quench on the learned potential PET-MAD-S 1.6 (with VASP's single points, to correct its pressure), 6 runs (97 to 102 atoms): 5,742 to 6,956 s each on 4 vCPUs (AMD EPYC).", "r²SCAN+rVV10 relaxation in VASP, 6 runs (97 to 102 atoms): 597 to 1,712 s each on 16 vCPUs (AMD EPYC, Intel Xeon).", "r²SCAN response to a field in VASP, 4 runs (97 to 102 atoms): 1,560 to 3,828 s each on 16 vCPUs (AMD EPYC, Intel Xeon).", "r²SCAN response to a field in VASP (again, by damped steps, as the Born charges had missed their sum rule), 2 runs (99 to 102 atoms): 4,173 to 4,645 s each on 16 vCPUs (AMD EPYC).", "r²SCAN+rVV10 force constants in VASP, 4 runs (97 to 102 atoms): 956 to 1,288 s each on 16 vCPUs (AMD EPYC, Intel Xeon).", "r²SCAN+rVV10 elastic constants in VASP, 6 runs (97 to 102 atoms): 1,388 to 2,370 s each on 16 vCPUs (AMD EPYC, Intel Xeon).", "HSE06 levels in VASP, 4 runs (97 to 102 atoms): 343 to 419 s each on 16 vCPUs (AMD EPYC, Intel Xeon).", "r²SCAN optical spectrum in VASP, 4 runs (97 to 102 atoms): 652 to 1,138 s each on 16 vCPUs (AMD EPYC, Intel Xeon)."]}